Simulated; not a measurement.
{"formula": "EuF2", "space_group": "Fm-3m", "property": "the optical frequencies, with the atoms that move in each", "method": {"name": "lattice dynamics at Γ, starting from the crystal as relaxed in HSEsol", "program": "our DFT code", "run_in": "HSEsol", "as_run": ["Our DFT code calculated the vibrations at Γ by perturbation theory in HSEsol, for the relaxed crystal, in its magnetic order and averaged over that order's domains. The force constants come from a coarser k-mesh than usual, on which soft polar vibrations come out too soft."], "in_general": "The harmonic frequencies at the zone centre of the primitive cell are calculated in the ground state's own method and magnetic order, for a metal or an insulator. They leave out the longitudinal shift, anharmonicity and the rest of the zone, so they can't show that a crystal is stable. Against 15 or more crystals' measurements, r²SCAN's and HSE06's highest frequency was typically 2 or 3% off, more if soft. Our DFT code gives the force constants, or VASP the forces on displaced atoms, from which our own scripts take them. The scripts impose the crystal's symmetry and the acoustic sum rule, and find the modes."}, "notes": ["Our DFT code calculated the vibrations at Γ by perturbation theory in HSEsol, for the relaxed crystal, in its magnetic order and averaged over that order's domains. The force constants come from a coarser k-mesh than usual, on which soft polar vibrations come out too soft."], "structure": {"cell": {"a": 5.776}, "sites": [["Eu", "4a", 0, 0, 0], ["F", "8c", 0.25, 0.25, 0.25]], "relaxed_in": "HSEsol", "starting_structure": "a measured one from the Crystallography Open Database"}, "values": {"lowest_optical_vibration_at_Γ_in_cm⁻¹": 192, "highest_vibration_at_Γ_without_the_longitudinal_shift_in_cm⁻¹": 288}, "notes_on_the_results": {"notes": ["Optical vibrations at Γ in cm⁻¹, each with the element that has the largest share of its kinetic energy: 192 (×3, 80% F), 288 (×3, 100% F). In a polar crystal these are the transverse frequencies.", "Each element's frequency in cm⁻¹, if one of its atoms moved in every primitive cell, all in step, with the other atoms held, as a root mean square over sites and directions: Eu 86 and F 237. The root mean square of all the frequencies at Γ, with the three acoustic ones as zero, is 200 cm⁻¹."]}, "run_times": {"this_calculation": ["Our DFT code, HSEsol DFPT Γ-point phonons with their ground state (6 atoms, 108 k-points, spin-polarised): 5.2 min on 32 vCPUs (Intel Xeon)."]}}